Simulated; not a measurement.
{"formula": "Rb3PbZn2F9", "space_group": "P-3m1", "property": "refractive index and optical absorption", "method": {"name": "r²SCAN by independent particles, moved to HSE06's gap, without excitons, local fields, phonons or spin–orbit coupling", "program": "dft", "known_error": "In our tests on 54 crystals with direct gaps over 1.2 eV, it missed the refractive index measured below the gap by 3% on average, while Abbe numbers were about a quarter too high, and absorption near the edge was often only half the measured."}, "notes": ["The onsets share the error of HSE06's gap. In our tests on ten halides of Tl or Pb, HSE06 without spin–orbit coupling missed the measured gap by 0.3 eV on average, either way.", "In our tests on five halides of Tl or Pb, HSE06's gap with the coupling was 0.4 to 1.0 eV narrower than the measured one.", "The remaining notes are on the crystal's structure and ground state.", "Without spin–orbit coupling, the gap in r²SCAN of a halide of Tl or Pb is typically about 10% too narrow.", "With spin–orbit coupling a gap in r²SCAN is usually too narrow, so it needn't be nearer the real one than the gap without."], "caution": "Some of these results are doubtful; see the notes after them.", "structure": {"cell": {"a": 6.051, "c": 7.641}, "sites": [["Rb", "1a", 0, 0, 0], ["Rb", "2d", "1/3", "2/3", 0.3127], ["Pb", "1b", 0, 0, 0.5], ["Zn", "2d", "1/3", "2/3", 0.852], ["F", "3e", 0.5, 0, 0], ["F", "6i", 0.1786, 0.8214, 0.6957]], "relaxed_in": "r²SCAN", "starting_structure": "a calculated one from the Alexandria database"}, "values": {"refractive_index_at_long_wavelengths": 1.58, "electronic_permittivity": 2.5, "refractive_index_at_589_nm": 1.6, "birefringence_at_long_wavelengths": 0.006, "birefringence_at_589_nm": 0.005, "abbe_number": 49, "onset_of_direct_absorption_at_1_per_μm_eV": 6.11, "onset_above_band_gap_eV": 0.6, "onset_of_direct_absorption_at_10_per_μm_eV": 6.12, "direct_absorption_at_589_nm_per_μm": 0, "efficiency_of_an_ideal_solar_cell_0.5_μm_thick_by_direct_absorption_percent": 0.0}, "ground_state": {"method": "r²SCAN", "program": "dft", "energy_above_hull_meV_per_atom": 22, "magnetic_order": "none"}, "notes_on_the_results": {"notes": ["Every transition is moved up by 0.97 eV, which makes the least direct gap 6.11 eV, as in HSE06. The band gap in HSE06 is 5.51 eV, and without phonons nothing is absorbed between the two.", "The transition across r²SCAN's least direct gap, at M, is allowed: its Kane energy 2|p|²/m is 2.44 eV, as a mean over polarisations (3.6 across c and 0.13 along c).", "The polarisations' onsets lie close together: their spread, from where one reaches 1 per μm to where all do, is 0.02 eV.", "Up to 13 eV, the mean ε₂, smoothed by 0.1 eV, has peaks of 2.2 at 6.3 eV, 2.0 at 8.6 eV, 1.0 at 10.0 eV and 1.3 at 12.0 eV.", "Spin–orbit coupling, which is left out, narrows the least direct gap by 0.52 eV, and may move the onsets by as much."]}, "run_times": {"this_property": ["HSE06 single point with band energies (15 atoms, 18 k-points, bands at 2 k-points): 9 s on 16 vCPUs (AMD EPYC).", "r²SCAN single point with independent-particle optics (15 atoms, 100 k-points, 114 bands, k·p interpolation between the k-points): 22 s on 4 vCPUs (AMD EPYC).", "r²SCAN single point with independent-particle optics (15 atoms, 100 k-points, 1 k-point for the optics, 31 empty bands): 9 s on 4 vCPUs (AMD EPYC).", "Together these used 4.5 vCPU-minutes."]}}